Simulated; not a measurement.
{"formula": "Ba3Lu4O9", "space_group": "R32", "property": "refractive index and optical absorption", "method": {"name": "r²SCAN by independent particles, moved to HSE06's gap, without excitons, local fields, phonons or spin–orbit coupling", "program": "dft", "known_error": "In our tests on 54 crystals with direct gaps over 1.2 eV, it missed the refractive index measured below the gap by 3% on average, while Abbe numbers were about a quarter too high, and absorption near the edge was often only half the measured."}, "notes": ["r²SCAN puts lutetium's filled 4f level too high, so it may form the valence top here or mix into it, where a real crystal's doesn't.", "The remaining notes are on the crystal's structure and ground state.", "The gap in r²SCAN is typically 20 to 30% too narrow, by our tests."], "structure": {"cell": {"a": 6, "c": 24.89}, "sites": [["Ba", "3a", 0, 0, 0], ["Ba", "6c", 0, 0, 0.4183], ["Lu", "6c", 0, 0, 0.157], ["Lu", "6c", 0, 0, 0.2819], ["O", "9d", 0.5498, 0, 0], ["O", "18f", 0.0122, 0.4611, 0.4436]], "relaxed_in": "r²SCAN", "starting_structure": "a calculated one from the Open Quantum Materials Database"}, "values": {"refractive_index_at_long_wavelengths": 1.96, "electronic_permittivity": 3.85, "refractive_index_at_589_nm": 2.0, "refractive_index_at_589_nm_by_polarisation": {"across c": 1.98, "along c": 2.02}, "birefringence_at_long_wavelengths": 0.036, "birefringence_at_589_nm": 0.041, "abbe_number": 38, "onset_of_direct_absorption_at_1_per_μm_eV": 4.79, "onset_above_band_gap_eV": 0.09, "onset_of_direct_absorption_at_10_per_μm_eV": 5.07, "direct_absorption_at_589_nm_per_μm": 0, "efficiency_of_an_ideal_solar_cell_0.5_μm_thick_by_direct_absorption_percent": 0.0}, "ground_state": {"method": "r²SCAN", "program": "dft", "energy_above_hull_meV_per_atom": 8, "magnetic_order": "none"}, "notes_on_the_results": {"notes": ["Every transition is moved up by 1.10 eV, which makes the least direct gap 4.70 eV, as in HSE06. That is also its band gap.", "The transition across r²SCAN's least direct gap, at Γ, is allowed: its Kane energy 2|p|²/m is 1.0 eV, as a mean over polarisations (0.00 across c and 3.1 along c). Another strong transition lies only 0.15 eV higher, and isn't counted.", "Some polarisation reaches 1 per μm at 4.71 eV, and at 4.86 eV all of them do, a spread of 0.15 eV. By axis, it is first reached at 4.86 eV across c and 4.71 eV along c.", "Up to 12 eV, the mean ε₂, smoothed, has peaks of 0.91 at 5.2 eV, 4.7 at 7.9 eV and 4.8 at 9.0 eV.", "The onsets share the error of HSE06's gap. In our tests on crystals other than halides to which it gave 4 to 6 eV, HSE06 missed 14 measured band gaps by 0.4 eV on average, nearly always too narrow, and 28 edges of absorption by as much, either way.", "The remaining notes are on the crystal's structure and ground state.", "The crystal lies 8 meV per atom above another structure of this formula, one from the Materials Project in space group R3."]}, "run_times": {"this_property": ["HSE06 single point with band energies (16 atoms, 25 k-points, bands at 4 k-points): 2.8 min on 16 vCPUs (Intel Xeon).", "r²SCAN single point with independent-particle optics, 2 runs (16 atoms, 108 k-points): 43 s (1 k-point for the optics, 65 empty bands) and 12 min (89 empty bands) on 4 vCPUs.", "Together these used 94 vCPU-minutes."]}}